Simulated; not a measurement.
{"formula": "AgNiSnS4", "space_group": "Imma", "property": "Mössbauer parameters", "of": {"nucleus": "119Sn"}, "method": {"name": "r²SCAN", "program": "dft", "known_error": "In our tests its isomer shifts missed 27 measured ones by 0.12 mm/s on average, and its splittings were typically a quarter off, and too large for tin(II)."}, "notes": ["The parameters are for atoms at rest. Velocities are for the γ ray of 23.87 keV. The splitting has the sign of eQVzz, for the excited level's tabulated quadrupole moment Q of −132 mb (Stone, IAEA, INDC(NDS)-0833, 2021).", "The hyperfine field rests on the calculated magnetic order, leaves out its orbital and dipolar parts, and isn't given as a value. At Sb in Pd₂MnSb it was 15% too large (Phys. Rev. C 13, OSTI 7362589).", "The isomer shift is against CaSnO₃ or SnO₂, from the density at the nucleus by a straight line that is fitted to the measured shifts of 27 sites. How well it ranks similar crystals hasn't been tested.", "Spin–orbit coupling is left out, which can move the gradients at and beside Sn. In our tests it moved some heavy elements' by next to nothing, and Bi's in Bi₂Se₃ by over half.", "The gradients are those of the magnetic state, whose order, uneven filling of the orbitals or slight distortion can give a site a gradient or an asymmetry that the structure's symmetry forbids.", "The remaining notes are on the crystal's structure and ground state.", "Without a U, r²SCAN can turn an insulating sulfide or selenide with moments into a metal, as r²SCAN did GaV₄S₈ in our tests, though most such metals had no gap in HSE06 either.", "r²SCAN can give a metal moments that are too large, or that the real one lacks, and can choose the wrong order."], "values": {"sites": {"Sn": {"isomer_shift_mm_per_s": 1.29, "quadrupole_splitting_mm_per_s": 0.57, "Vzz_1e21_V_per_m2": -6.81, "asymmetry": 0.16, "Vzz_axis": "at 18° to its shortest bond (to S)", "contact_hyperfine_field_T": null}}}, "structure": {"cell": {"a": 7.213, "b": 7.527, "c": 10.208}, "sites": [["Ag", "4e", 0, 0.25, 0.6467], ["Ni", "4c", 0.25, 0.25, 0.25], ["Sn", "4a", 0, 0, 0], ["S", "8h", 0, 0.04, 0.246], ["S", "8i", 0.2435, 0.25, 0.0207]], "relaxed_in": "r²SCAN", "starting_structure": "a calculated one from the Alexandria database"}, "ground_state": {"method": "r²SCAN", "program": "dft", "energy_above_hull_meV_per_atom": 47, "magnetic_order": "ferromagnetic"}, "notes_on_the_results": {"notes": ["At Sn the calculation gives a contact hyperfine field of −6.0 T, counted as positive along the crystal's net spin moment.", "By Löwdin's projections, Sn's valence shell holds 1.21 s and 1.96 p electrons, of which the p orbital along the axis of Vzz holds 0.68 electrons, and the two across it 0.64 each on average. These counts move charge from anions to cations, so they compare only between sites with like neighbours, and to about 0.03 electron. In our tests an imbalance of under 0.2 electron followed the gradient poorly. In a few test crystals an s electron was worth about +3.6 mm/s of shift, and a p electron −0.4."]}, "run_times": {"this_property": ["r²SCAN single point with electric field gradients, 2 runs (14 atoms, spin-polarised): 40 s (7×7×7 k-mesh) and 66 s (9×9×9 k-mesh) on 16 vCPUs (AMD EPYC).", "r²SCAN single point (14 atoms, 384 k-points, spin-polarised): 65 s on 16 vCPUs (AMD EPYC).", "Together these used 46 vCPU-minutes."]}}